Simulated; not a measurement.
{"formula": "Ge", "crystal": "Ge", "space_group": "Fd-3m", "property": "how much a point defect lowers the lattice thermal conductivity", "of": {"defect": "Te on Ge's site", "site": "8a (0.125, 0.125, 0.125)", "charge": 1, "unpaired_electrons": 1, "guest's_distance_from_that_site_in_r²SCAN_Å": 0.0, "masses_amu": {"Te": 127.6, "Ge": 72.6}, "1e20_per_cm3_as_percent_of_the_atoms": 0.23}, "series": ["Defects on Ge's site in Ge, at a charge of +1, as scatterers of heat", "Te on Ge's site in Ge, at each charge, as a scatterer of heat", "Te on Ge's site in different crystals, at a charge of +1, as a scatterer of heat"], "method": {"programs": "VASP 6.6.1 for the forces, phono3py 4.13 for three-phonon scattering and the Boltzmann equation, FourPhonon 1.3 for four-phonon scattering, and our own scripts for the sum over the three lowest branches, isotope scattering (by Tamura's formula), relaxations, force constants and T-matrix", "steps": ["The defect's spin and starting structure were taken from a separate search of ours in VASP, among several structures. By that search's energies in r²SCAN, set against HSE06's band edges, this is its stable charge for Fermi levels from 0.43 to 0.76 eV above the valence-band top, in a gap of 0.76 eV.", "It was relaxed in r²SCAN in supercells of 64 and 216 sites, and from r²SCAN's structure in HSE06 and in PBEsol in 64, each at that method's own lattice constants, in a uniform background charge, with its spin held. Since one k-point can distort a defect in the small supercell, r²SCAN relaxed it there with 4 symmetric ones, and the force that one alone then leaves was taken out of the other two methods' relaxations. Its distances and stretching constants are given for the large supercell in r²SCAN, and for the small one in the other two. ", "In each of those, force constants were calculated for the guest and its first neighbours, and for any far-moved or spin-bearing atoms and their neighbours, by moves of ±0.02 Å, with symmetry used for equivalent atoms. In r²SCAN's small supercell that was done for the nearest 17 atoms, out to about the second neighbours, and every method takes the outer ones' part from there. HSE06 and PBEsol take the change from the small supercell to the large one from r²SCAN. Further out, to about 11 Å, the change in the force constants comes from the defect's strain and the pure crystal's third-order constants.", "Each phonon's rate of scattering is the T-matrix's, which holds to all orders for one defect in an endless crystal (after Mingo and others, 2010). It's averaged over the defect's orientations, multiplied by the concentration, and added to the phonon's other rates. A rate that is given for a frequency is a weighted mean over the phonons within about 12% of it, each scaled to it as the fourth power (or within about 20% and as the square, for the pure crystal's). So near a sharp resonance it can be far from the rate at that very frequency. Mass and bonds interfere, so their separate parts don't add up to the whole. A resonance here is a frequency at which one scattering channel's phase shift rises through an odd multiple of π/2, where that channel scatters as strongly as it can. It may be sharp or very broad, and is counted only if the shift goes on by at least 0.1π before it falls back. The shifts are found with the crystal's spectrum smoothed over about 0.2% of its highest frequency, so a resonance that needs a sharper feature of that spectrum, such as a flat band's edge, isn't counted. In 200 tests on coarser grids of frequencies and wavevectors, 96% gave the same result within 3%. In the others the lowest resonance moved by up to 60%, or was found on only one grid.", "The pure crystal was relaxed in each method, at 0 K and with no thermal expansion. HSE06's was relaxed in r²SCAN with the hybrid's change in the forces and stress added, as found in a supercell of 64 atoms.", "Its harmonic force constants come from moving each atom by ±0.02 Å, in r²SCAN in a supercell of 216 atoms. HSE06's and PBEsol's are those, plus the method's own difference from r²SCAN in 64 atoms. Each supercell has one k-point, away from Γ, and a cutoff of 420 eV. The host's Ge has its d shell in the PAW core.", "Its third- and fourth-order constants were fitted to the forces in small, randomly shaken supercells, in r²SCAN and in PBEsol. HSE06 has no fit of its own. It takes r²SCAN's, with the third order multiplied by 1.01, the ratio of the two methods' cubic forces in one shaken supercell.", "The conductivity is the lattice's alone, with three-phonon, four-phonon and natural isotope scattering, and is a mean over directions unless one is named. Relaxation times were summed over a mesh of 29,791 wavevectors, except in the three lowest branches, which our own script summed over 6,000 distinct ones that crowd towards Γ. There the three- and four-phonon rates are interpolated, with the three-phonon ones near Γ calculated on meshes two and four times as fine. For longer waves than were calculated, both are taken to fall as the square of the frequency. What the full solution of the Boltzmann equation adds to the relaxation times' result was taken from a mesh of 9,261 wavevectors, and the tunnelling between branches was added."], "known_error": "This method missed our pass mark against measurements at 300 K. For 11 impurities that give few free carriers, r²SCAN's added thermal resistivity is typically off by a factor of 1.6, either way, where the mark was 1.5. The worst three are off by 2.5 to 3, and the conductivity itself typically by 22%. Of 21 pairs of their samples that differ clearly, 15 are in the right order. A twelfth impurity gave no result. It's much worse for dopants that give free carriers. For five in Si, 3C-SiC and GaN, the measured added resistivity is typically four times r²SCAN's, and can be far more, probably because the carriers' own scattering is left out. So these values aren't those of a crystal with that many free carriers. The change in the force constants is cut off beyond the nearest atoms, in every method alike. Against r²SCAN's own forces for a frozen sound wave, on ten dopants, that put the bonds' part of the scattering off by about 10% in the middle of the acoustic band, and by a typical factor of 1.5 (2.7 at worst) at the lowest frequencies tested, either way. Against published calculations of 12 defects, r²SCAN's added resistivity is within 40% for nine. For three shallow dopants it's about two to four times smaller than theirs, which we haven't explained."}, "results": {"r²SCAN": {"mean_conductivity_at_300_K_without_free_carriers_W_per_m_K": {"pure": 57.9, "1e17 per cm³": 57.9, "1e18 per cm³": 57.3, "1e19 per cm³": 53.0, "1e20 per cm³": 36.4, "1e21 per cm³": 14.3}, "defects_per_cm3_that_lower_it_by": {"a tenth": 1.2e+19, "half": 2e+20}, "with_1e20_defects_per_cm3": {"fall_at_300_K_percent": 37, "added_thermal_resistivity_at_300_K_m_K_per_kW": 10, "conductivity_at_300_K_with_part_of_the_scattering_W_per_m_K": {"the change of mass alone": 48.9, "the change of the bonds alone": 40.5}, "other_conductivities_W_per_m_K": {"at 200 K": {"pure": 90.7, "with_defects": 50.4}, "at 400 K": {"pure": 42.4, "with_defects": 28.7}, "at 600 K": {"pure": 27.0, "with_defects": 20.2}, "with boundaries that limit free paths to 20 nm, at 300 K": {"pure": 8.64, "with_defects": 6.93}, "with boundaries that limit free paths to 100 nm, at 300 K": {"pure": 19.9, "with_defects": 13.2}, "with boundaries that limit free paths to 1000 nm, at 300 K": {"pure": 37.5, "with_defects": 21.8}}, "below_which_half_of_the_heat_is_carried_by_relaxation_times_at_300_K": {"frequency_THz": {"pure": 1.7}, "free_path_nm": {"pure": 270}}, "mean_scattering_rates_of_phonons_at_300_K_per_ns": {"0.5 THz": {"by_their_mass_alone": 0.0065, "in_the_pure_crystal": 0.72}, "1 THz": {"by_their_mass_alone": 0.13, "in_the_pure_crystal": 3.2}, "1.5 THz": {"by_their_mass_alone": 1.2, "in_the_pure_crystal": 8.7}, "2 THz": {"by_their_mass_alone": 13, "in_the_pure_crystal": 21}, "3 THz": {"in_the_pure_crystal": 58}, "4 THz": {"by_their_mass_alone": 3.6, "in_the_pure_crystal": 55}}}, "lowest_resonance": {"frequency_THz": 4.9}, "the_guest's_neighbours": [{"to": "4 Ge", "distance_Å": 2.73, "stretching_constant_eV_per_Å2": 3.4}], "Ge's_neighbours_in_the_pure_crystal": [{"to": "4 Ge", "distance_Å": 2.46, "stretching_constant_eV_per_Å2": 6.8}], "principal_stiffnesses_against_moving_that_atom_alone_eV_per_Å2": {"Te": [7.3, 7.3, 7.3], "Ge in the pure crystal": [11.7, 11.7, 11.7]}}, "HSE06": {"mean_conductivity_at_300_K_without_free_carriers_W_per_m_K": {"pure": 63.6, "1e17 per cm³": 63.5, "1e18 per cm³": 62.9, "1e19 per cm³": 57.9, "1e20 per cm³": 39.0, "1e21 per cm³": 14.9}, "defects_per_cm3_that_lower_it_by": {"a tenth": 1.1e+19, "half": 1.9e+20}, "with_1e20_defects_per_cm3": {"fall_at_300_K_percent": 39, "added_thermal_resistivity_at_300_K_m_K_per_kW": 9.9, "conductivity_at_300_K_with_part_of_the_scattering_W_per_m_K": {"the change of mass alone": 53.4, "the change of the bonds alone": 43.3}, "other_conductivities_W_per_m_K": {"at 200 K": {"pure": 99.6, "with_defects": 53.7}, "at 400 K": {"pure": 46.5, "with_defects": 30.8}, "at 600 K": {"pure": 29.7, "with_defects": 21.8}, "with boundaries that limit free paths to 20 nm, at 300 K": {"pure": 8.86, "with_defects": 7.05}, "with boundaries that limit free paths to 100 nm, at 300 K": {"pure": 20.7, "with_defects": 13.4}, "with boundaries that limit free paths to 1000 nm, at 300 K": {"pure": 39.8, "with_defects": 22.4}}, "below_which_half_of_the_heat_is_carried_by_relaxation_times_at_300_K": {"frequency_THz": {"pure": 1.7}, "free_path_nm": {"pure": 320}}, "mean_scattering_rates_of_phonons_at_300_K_per_ns": {"0.5 THz": {"by_their_mass_alone": 0.0062, "in_the_pure_crystal": 0.64}, "1 THz": {"by_their_mass_alone": 0.12, "in_the_pure_crystal": 2.8}, "1.5 THz": {"in_the_pure_crystal": 8.0}, "2 THz": {"by_their_mass_alone": 12, "in_the_pure_crystal": 18}, "3 THz": {"in_the_pure_crystal": 58}, "4 THz": {"by_their_mass_alone": 4.3, "in_the_pure_crystal": 53}}}, "lowest_resonance": {"frequency_THz": 5.0}, "the_guest's_neighbours": [{"to": "4 Ge", "distance_Å": 2.71, "stretching_constant_eV_per_Å2": 3.9}], "Ge's_neighbours_in_the_pure_crystal": [{"to": "4 Ge", "distance_Å": 2.46, "stretching_constant_eV_per_Å2": 7.2}], "principal_stiffnesses_against_moving_that_atom_alone_eV_per_Å2": {"Te": [7.8, 7.8, 7.8], "Ge in the pure crystal": [12.1, 12.1, 12.1]}}, "PBEsol": {"mean_conductivity_at_300_K_without_free_carriers_W_per_m_K": {"pure": 48.4, "1e17 per cm³": 48.4, "1e18 per cm³": 48.1, "1e19 per cm³": 45.5, "1e20 per cm³": 33.6, "1e21 per cm³": 14.8}, "defects_per_cm3_that_lower_it_by": {"a tenth": 1.8e+19, "half": 3.1e+20}, "with_1e20_defects_per_cm3": {"fall_at_300_K_percent": 31, "added_thermal_resistivity_at_300_K_m_K_per_kW": 9.1, "conductivity_at_300_K_with_part_of_the_scattering_W_per_m_K": {"the change of mass alone": 41.6, "the change of the bonds alone": 37.1}, "other_conductivities_W_per_m_K": {"at 200 K": {"pure": 77.1, "with_defects": 48.1}, "at 400 K": {"pure": 35.0, "with_defects": 26.0}, "at 600 K": {"pure": 21.8, "with_defects": 17.5}, "with boundaries that limit free paths to 20 nm, at 300 K": {"pure": 7.3, "with_defects": 6.08}, "with boundaries that limit free paths to 100 nm, at 300 K": {"pure": 16.0, "with_defects": 11.5}, "with boundaries that limit free paths to 1000 nm, at 300 K": {"pure": 30.3, "with_defects": 19.7}}, "below_which_half_of_the_heat_is_carried_by_relaxation_times_at_300_K": {"frequency_THz": {"pure": 1.4}, "free_path_nm": {"pure": 370}}, "mean_scattering_rates_of_phonons_at_300_K_per_ns": {"0.5 THz": {"by_their_mass_alone": 0.0084, "in_the_pure_crystal": 0.77}, "1 THz": {"by_their_mass_alone": 0.18, "in_the_pure_crystal": 3.5}, "1.5 THz": {"by_their_mass_alone": 2.6, "in_the_pure_crystal": 12}, "2 THz": {"by_their_mass_alone": 16}, "3 THz": {"by_their_mass_alone": 9.3, "in_the_pure_crystal": 80}, "4 THz": {"by_their_mass_alone": 4.0, "in_the_pure_crystal": 99}}}, "lowest_resonance": "none up to 4.4 THz, below which over 90% of the pure crystal's heat is carried", "the_guest's_neighbours": [{"to": "4 Ge", "distance_Å": 2.72, "stretching_constant_eV_per_Å2": 3.8}], "Ge's_neighbours_in_the_pure_crystal": [{"to": "4 Ge", "distance_Å": 2.47, "stretching_constant_eV_per_Å2": 6.6}], "principal_stiffnesses_against_moving_that_atom_alone_eV_per_Å2": {"Te": [7.2, 7.2, 7.2], "Ge in the pure crystal": [10.9, 10.9, 10.9]}}}, "structure": {"host": {"cell_in_Å": {"r²SCAN": {"a": 5.68}, "HSE06": {"a": 5.675}, "PBEsol": {"a": 5.701}}, "sites_in_r²SCAN": [["Ge", "8a", 0.125, 0.125, 0.125]], "origin_choice": 2, "starting_structure": "a measured one from the Crystallography Open Database"}, "the_guest's_place_in_r²SCAN_as_fractions_of_the_cell": [0.125, 0.125, 0.125], "nearby_atoms_in_r²SCAN_in_Å_from_the_guest_with_x_along_a_and_y_in_the_plane_of_a_and_b": [["Te", 0.0, 0.0, 0.0], ["Ge", 1.57, -1.57, 1.58], ["Ge", 1.57, 1.58, -1.57], ["Ge", -1.58, 1.58, 1.58], ["Ge", -1.58, -1.57, -1.57], ["Ge", 0.03, 2.88, 2.88], ["Ge", 0.03, -2.88, -2.88], ["Ge", -2.88, -2.88, 0.03], ["Ge", -2.88, -0.03, 2.88], ["Ge", 2.88, 2.88, 0.03], ["Ge", 2.88, -0.03, -2.88], ["Ge", -0.03, 2.88, -2.88], ["Ge", -2.88, 0.03, -2.88], ["Ge", -2.88, 2.88, -0.03], ["Ge", -0.03, -2.88, 2.88], ["Ge", 2.88, -2.88, -0.03], ["Ge", 2.88, 0.03, 2.88]]}, "notes": {"on all the methods": ["These values are for this defect alone, spread at random, with no clusters or precipitates. The higher concentrations may be far more than the crystal can dissolve.", "A charged defect comes with free carriers or with other defects that balance its charge, and their own scattering is left out, as is any heat that carriers conduct. For a shallow dopant, the free carriers can scatter more than the dopant does.", "Scattering by the defect's spin, or by its hopping between equivalent distortions, is left out.", "Spin–orbit coupling is left out.", "In r²SCAN, the added resistivity at 1e20 per cm³ changes by 2% without the finest mesh of wavevectors, by relaxation times, and by 3.8% if the second neighbours' own force constants come from the strain alone.", "In the small supercell, one k-point leaves a force of up to 0.12 eV/Å in r²SCAN on the structure that was relaxed with several. So the defect feels its periodic images strongly there, and the other methods' differences from r²SCAN are less sure.", "The pure crystal's band gap closes, or nearly so, at Γ in PBEsol. The supercells' k-points avoid Γ, and have a gap.", "The pure crystal's own force constants and scattering rates were calculated once beforehand, in 178 core-hours, which the runs below leave out.", "VASP prints its BRMIX warning once in a charged cell's first, rough run, since that starts from neutral atoms' density. That one is harmless."], "on r²SCAN": ["Its highest filled level lies only 0.27 eV below the lowest empty one of that spin. The force constants are sensitive to that gap, and phonons may also scatter by exciting the electrons, which is left out.", "Left free, it lost some of the symmetry of r²SCAN's structure in the small supercell, but gained only 4 meV by that. The single k-point lacks that symmetry too and is the likely cause, so it was relaxed again with the symmetry held, and that is the structure used."], "on HSE06": ["Force constants that should be equal differ from their mean by up to 0.41 eV/Å², or 3.4% of a host atom's stiffness, so they are rough.", "Left free, it lost some of the symmetry of r²SCAN's structure in the small supercell, but gained under 1 meV by that. The single k-point lacks that symmetry too and is the likely cause, so it was relaxed again with the symmetry held, and that is the structure used."], "on PBEsol": ["Left free, it lost some of the symmetry of r²SCAN's structure in the small supercell, but gained only 4 meV by that. The single k-point lacks that symmetry too and is the likely cause, so it was relaxed again with the symmetry held, and that is the structure used."]}, "run_times": ["r²SCAN relaxation in VASP, 3 runs (64 to 216 atoms): 1,025 to 2,906 s each on 32 vCPUs (AMD EPYC, Intel Xeon).", "r²SCAN relaxation in VASP (64 atoms): 100 s on 16 vCPUs (Intel Xeon).", "r²SCAN force constants in VASP, 4 runs (64 atoms): 819 to 1,419 s each on 16 vCPUs (Intel Xeon).", "the change in the force constants, and the supercell's stability, 14 runs: 1 to 4 s each on 4 vCPUs (AMD EPYC, Intel Xeon).", "r²SCAN force constants in VASP, 2 runs (216 atoms): 1,874 to 3,701 s each on 32 vCPUs (AMD EPYC, Intel Xeon).", "the change in the force constants, matched between the supercells, 3 runs: 3 to 5 s each on 4 vCPUs (Intel Xeon).", "the T-matrix, and the Boltzmann equation in phono3py, 3 runs: 287 to 479 s each on 16 vCPUs (AMD EPYC).", "the scattering's phase shifts, for any resonances, 3 runs: 62 to 92 s each on 16 vCPUs (AMD EPYC).", "HSE06 relaxation in VASP, 2 runs (64 atoms): 837 to 993 s each on 16 vCPUs (AMD EPYC).", "HSE06 single point, with the orbitals' phases, in VASP (64 atoms): 416 s on 16 vCPUs (Intel Xeon).", "HSE06 force constants in VASP, 5 runs (64 atoms): 1,238 to 1,794 s each on 16 vCPUs (AMD EPYC, Intel Xeon).", "PBEsol relaxation in VASP, 2 runs (64 atoms): 105 to 178 s each on 16 vCPUs (AMD EPYC, Intel Xeon).", "PBEsol force constants in VASP, 2 runs (64 atoms): 319 to 555 s each on 16 vCPUs (Intel Xeon)."]}